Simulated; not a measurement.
{"formula": "K3CuS2", "space_group": "R-3c", "property": "lattice thermal conductivity", "of": {"temperature_K": 600}, "method": {"name": "the phonons' Boltzmann equation with three-phonon, four-phonon and isotope scattering, and wave-like tunnelling between branches, on forces from r²SCAN+rVV10", "program": "The DFT code, phono3py 4.13 and FourPhonon 1.3, with our own scripts for the force constants", "known_error": "In our tests near 300 K, some in PBEsol, crystals that were too anharmonic for this method or had imaginary modes came out at 0.3 to 4 times the measured value."}, "notes": ["The crystal is taken as perfectly ordered, and any mixing of its elements on one kind of site, as in a solid solution, would usually lower the conductivity, and greatly if their masses differ widely.", "Wavevectors q are in the reciprocal axes of the conventional cell.", "The remaining notes are on the crystal's structure and ground state.", "r²SCAN+rVV10 puts Cu's and Ag's filled d levels too high, so such a compound's gap is typically 0.6 to 1.1 eV too narrow, and can close."], "caution": "Some of these results are doubtful; see the notes after them.", "values": {"conductivity_W_per_m_K": null}, "structure": {"cell": {"a": 8.541, "c": 16.973}, "sites": [["K", "18e", 0.2798, 0, 0.25], ["Cu", "6b", 0, 0, 0], ["S", "12c", 0, 0, 0.1248]], "relaxed_in": "r²SCAN+rVV10", "starting_structure": "a calculated one, made by putting other elements into a structure from the Materials Project or the Crystallography Open Database and relaxing it with the learned potential PET-OMat"}, "ground_state": {"method": "r²SCAN+rVV10", "program": "dft", "energy_above_hull_meV_per_atom": 0, "magnetic_order": "none"}, "notes_on_the_results": {"notes": ["The conductivity isn't settled, since in displacements as large as thermal motion's at 600 K the cubic forces are 38.4% of the harmonic ones, and we trust force constants of the lattice at rest only up to 30%. Its phonons' widths are on average 7.6% of their frequencies. The fitted force constants give no imaginary phonon.", "The solution itself came to 0.98 W/(m K), as a mean over directions. That and the figures below may be far off, and count as no values. In our tests, crystals that were too anharmonic mostly came out at 0.4 to 0.9 times their measured conductivities, but CuI at 4 times. The force constants were fitted to the forces in 90 randomly displaced supercells, with Born charges found by perturbation theory with r²SCAN.", "By direction, the solution came to 0.89 W/(m K) in the plane of a and b, and 1.17 along c.", "The heat capacity is 1.37 MJ/(m³ K). In displacements as large as classical thermal motion's, the cubic forces are 38% of the harmonic ones. The strongest bonds set that figure, which says little of a loosely held atom. Over all the modes, most of which carry little heat, the phonons' widths are on average 7.6% of their frequencies, and would be 4.9% without four-phonon scattering. Four-phonon collisions make 16% of the scattering of those that carry the heat.", "Half of the heat is carried by phonons below 34 cm⁻¹, and nine tenths below 84, in a spectrum that reaches 432 and whose widest gap runs from 223 to 342. Half is carried by free paths of over 13 nm, in modes that hold 0.91% of the heat capacity. Half is carried by phonons that are faster than 2.0 km/s, and half by those that live longer than 5.1 ps. These medians follow whichever modes still carry the heat, so more scattering can raise them.", "By frequency, in steps of 20 cm⁻¹ from zero, the shares of the heat are 22, 35, 22, 10, 4, 2 and 2%, with 3% above 140. By branch, counted from the lowest at each wavevector, the first 6 carry 21, 30, 25, 4, 2 and 3%, and the other 30 together 14%.", "These are the 8 modes with the largest shares of the heat on this mesh of 735 wavevectors, each with its number of equivalent wavevectors, its frequency, speed and lifetime, and their joint share: branch 3 at q = (1/7, 0, 0), ×6, 25 cm⁻¹, 3.7 km/s, 14 ps, 5.1%; branch 2 at q = (1/7, 0, 0), ×6, 13 cm⁻¹, 2.0 km/s, 36 ps, 3.5%; branch 2 at q = (0, 1/7, 1/5), ×6, 17 cm⁻¹, 2.3 km/s, 32 ps, 3.5%; branch 2 at q = (1/7, 0, 1/5), ×6, 17 cm⁻¹, 2.3 km/s, 30 ps, 3.3%; branch 3 at q = (0, 0, 1/5), ×2, 18 cm⁻¹, 4.6 km/s, 31 ps, 3.0%; branch 3 at q = (1/7, 0, 1/5), ×6, 29 cm⁻¹, 3.8 km/s, 8.9 ps, 2.6%; branch 3 at q = (0, 1/7, 1/5), ×6, 29 cm⁻¹, 3.7 km/s, 8.4 ps, 2.3%; branch 1 at q = (1/7, 0, 0), ×6, 12 cm⁻¹, 1.9 km/s, 23 ps, 2.0%. The modes nearest Γ also stand for the longer waves that the mesh misses, so their shares, and those of the lowest frequencies, depend on the mesh. The four-phonon rates are sampled at random, so the lifetime and share of a mode that is scattered mostly that way can be far off.", "It would be 17% higher without four-phonon scattering, the same with one isotope of each element, and the same by relaxation times, which treat every collision as resisting the flow. Tunnelling between modes gives 22% of it, or 0.21 W/(m K), which is left out of the shares of the heat above. Our own correction for the longest sound waves, which phono3py's mesh samples poorly, gives 10% of the conductivity. In grains of 100 nm, whose walls scatter every phonon, it is 0.84 W/(m K), or 86% as much. That includes 0.21 W/(m K) of tunnelling, which was calculated again with the walls' scattering added to the modes' widths. Of the heat in those grains, tunnelling aside, half is carried below 41 cm⁻¹ and nine tenths below 96, and the lowest three branches carry 72%. With tunnelling, the conductivity within such a grain is 0.75 W/(m K) along a, 0.75 along b and 1.00 along c. Tunnelling isn't calculated again for the mean values without four-phonon scattering and with one isotope of each element, but is held at 0.21 W/(m K).", "By the fitted force constants, the lowest optical mode at Γ is 77 cm⁻¹, moving the atoms mostly perpendicular to c, with 58% of its kinetic energy on Cu, 28% on K and 13% on S; and the lowest mode of the waves that double the cell, at q = (0, 1/2, 1), is 44 cm⁻¹, with 39% of its kinetic energy on Cu, 38% on K and 23% on S. A mode can be low because its atoms are heavy, so these shares needn't show which atom is held most loosely.", "At 600 K its phonons are strongly damped. Heat then also shifts their frequencies, which is left out, and can change the value by a third or more.", "A separate calculation of its harmonic spectrum, by frozen waves, found no imaginary mode at its own wavevectors.", "The remaining notes are on the crystal's structure and ground state.", "Learned potentials relaxed some other structures of this formula and put them higher, and DFT didn't calculate them, so one may still be lower."]}, "run_times": {"this_property": ["Drawing of randomly displaced supercells: 1 s on 4 vCPUs (AMD EPYC).", "r²SCAN+rVV10 single point, 94 runs: from 7 s (36 atoms, 6 k-points) to 53 s (60 atoms, 6 k-points) on 16 vCPUs, summing to 26 min.", "r²SCAN DFPT permittivity and Born charges with their ground state (12 atoms, 50 k-points, further k-points of its own for the field's response): 17 s on 16 vCPUs (AMD EPYC).", "phono3py and FourPhonon, phonon Boltzmann transport with three-phonon scattering and randomly sampled four-phonon processes, after a fit of force constants to given forces (12 atoms, 735 three-phonon q-points): 3.9 min on 16 vCPUs (AMD EPYC).", "Together these used 8.0 vCPU-hours."]}}